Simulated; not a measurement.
{"formula": "Pb3ZrTi2O9", "space_group": "Cm", "property": "quasiparticle band gap", "method": {"name": "G₀W₀ from r²SCAN with the DFT code's correction for the incomplete basis, without phonons or spin–orbit coupling, but for the values that name the coupling", "program": "The DFT code, with the basis correction from", "known_error": "In our tests on 28 compounds of Ti, V or Cr, G₀W₀ from r²SCAN with the basis correction and the self-energy's diagonal alone missed 9 measured band gaps by 0.3 eV on average (by 6% in the median) and by 0.9 at worst, and was too wide in 7 and too narrow in 2. It lay from 0.27 eV below to 2.61 eV above the 19 measured optical gaps, which excitons can lower, and differed from them by 32% in the median. Spin–orbit coupling was included in 24 of those tests."}, "notes": ["For the gap with spin–orbit coupling, each band edge is moved as the coupling moves it in r²SCAN.", "Excitons absorb light below this gap: by some tens of meV in a covalent semiconductor, by up to several tenths of an eV in an oxide, and by 1 to 4 eV where molecular ions or separate groups, such as NO₂⁻ or VO₄³⁻, hold them.", "Coordinates of k are in the reciprocal axes of the conventional cell."], "values": {"band_gap_eV": 3.66, "gap_type": "indirect", "valence_top_at": "zone-boundary point k = (0.5, 0.5, 0.5)", "conduction_bottom_at": "Γ", "least_direct_gap_eV": 4.3, "least_direct_gap_at": "zone-boundary point k = (1, 0, 0.5)", "numerical_error_eV": 0.25, "quasiparticle_weight_at_valence_top": 0.77, "quasiparticle_weight_at_conduction_bottom": 0.75, "gap_between_the_same_states_in_r²SCAN_eV": 2.49, "gap_between_the_same_states_with_bare_exchange_eV": 13.2, "band_gap_with_spin_orbit_eV": 3.63, "conduction_bottom_with_spin_orbit_at": "zone-boundary point k = (1, 0, 0.5)", "least_direct_gap_with_spin_orbit_eV": 4.17}, "structure": {"cell": {"a": 10.277, "b": 5.603, "c": 7.035, "beta": 85.87}, "sites": [["Pb", "2a", 0, 0, 0], ["Pb", "2a", 0.3346, 0, 0.3257], ["Pb", "2a", 0.6577, 0, 0.6918], ["Zr", "2a", 0.976, 0, 0.4957], ["Ti", "2a", 0.3055, 0, 0.8242], ["Ti", "2a", 0.6511, 0, 0.1651], ["O", "2a", 0.1192, 0, 0.6615], ["O", "2a", 0.4409, 0, -0.0332], ["O", "2a", 0.7878, 0, 0.3039], ["O", "4b", 0.0345, 0.2623, 0.297], ["O", "4b", 0.1962, 0.2527, -0.0254], ["O", "4b", 0.358, 0.2449, 0.6414]], "relaxed_in": "r²SCAN", "starting_structure": "a calculated one from the Materials Project"}, "ground_state": {"method": "r²SCAN", "program": "dft", "energy_above_hull_meV_per_atom": 20, "band_gap_eV": 2.48, "band_gap_with_spin_orbit_eV": 2.45, "magnetic_order": "none"}, "notes_on_the_results": {"notes": ["On 36 k-points, with the screening and the empty bands cut off at 100 eV, G₀W₀'s gap is an unconverged 3.70 eV between the final edge states. Extrapolating the mesh, from 18 and 36 points, changes that by −0.01 eV. The DFT code's own correction for the incomplete basis, taken from two further runs on that finer mesh, one without it and one with it and with the program's own choice of bands and screening cutoff, changes it by −0.03 eV. An edge lies between the mesh's points, where the correction is interpolated. The numerical error is about ±0.25 eV, mostly from the basis. The basis's share of that error isn't measured for this crystal, but is taken as 40% of the correction, and at least 0.25 eV.", "The compact d levels of Ti converge very slowly with the basis in GW, so where they form a band edge, the gap rests on the DFT code's correction for that basis, and may be off by a few tenths of an eV. Its accuracy isn't established for Ti, where the error may be larger.", "As is usual, this G₀W₀ takes only the self-energy's diagonal, and linearises the quasiparticle equation. The weights Z are from the runs without the basis correction.", "The DFT code gives the quasiparticle levels and their correction for the basis, and our own scripts extrapolate them in k-points and interpolate them onto a denser mesh of k-points."]}, "run_times": {"this_property": ["G₀W₀@r²SCAN quasiparticle energies with their ground state (15 atoms, 18 k-points, 525 bands, 100 eV screening cutoff): 58 s on 4 vCPUs (AMD EPYC).", "G₀W₀@r²SCAN quasiparticle energies with their ground state (15 atoms, 36 k-points, 525 bands, 100 eV screening cutoff): 37 s on 16 vCPUs (AMD EPYC).", "r²SCAN single point with band energies, 2 runs (15 atoms, 48 k-points): 11 s (bands at 1 k-point) and 13 s (bands at 15 k-points) on 4 vCPUs (AMD EPYC).", "G₀W₀@r²SCAN quasiparticle energies without the basis correction, with their ground state (15 atoms, 36 k-points, 525 bands, 100 eV screening cutoff): 88 s on 4 vCPUs (Intel Xeon).", "G₀W₀@r²SCAN quasiparticle energies with the basis correction, with their ground state (15 atoms, 36 k-points, 367 bands, 100 eV screening cutoff): 1.8 min on 4 vCPUs (Intel Xeon).", "r²SCAN+SOC single point with band energies (15 atoms, 48 k-points, with a search for the band edges over many further k-points): 30 s on 16 vCPUs (AMD EPYC).", "Together these used 36 vCPU-minutes."]}}